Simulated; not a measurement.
{"formula": "GeS2", "space_group": "P4_2/nmc", "property": "point defect", "of": {"defect": "Yb on Ge's site"}, "method": {"name": "r²SCAN+rVV10 supercell at one k-point, searched from several starting structures in PBEsol, corrected for its size, and set against HSE06's band edges", "program": "VASP 6.6.1, with our DFT code for the band edges and the permittivity, our DFT code for the search for higher spins, and pydefect 0.10.1 for the correction", "known_error": "Levels of a 4f shell weren't checked against measurement, but in r²SCAN Eu's lay 1.1 and 2.9 eV nearer the valence band, in two crystals, than an empirical model of spectra puts them; formation energies were 0.5 eV off for Schottky and Frenkel pairs, nearly all in halides, and a like calculation of neutral oxygen vacancies was 0.8 eV off."}, "notes": ["Charges from 0 to −2 were calculated, in a supercell of 48 atoms whose images lie 9.8 Å apart. There, at one mean-value k-point, away from Γ, VASP relaxed eleven defect structures with PBEsol, and then, with r²SCAN+rVV10, the best at each charge that the defect held. A relaxation stops, often at its first step in the second functional, once it is predicted to gain under 4 meV more in the first or 8 meV in the second, and that gain is counted. One that runs out of steps may have up to 50 meV left. The size correction (after Kumagai and Oba) uses a static permittivity of 5.2 to 10.1 by axis.", "The remaining notes are on the crystal's structure and ground state.", "A real form can lie above another if it is made at high pressure or temperature. DFT can also misrank two forms, as r²SCAN puts rutile above anatase, and hcp Co above bcc.", "The gap in r²SCAN+rVV10 is typically 20 to 30% too narrow, by our tests."], "caution": "Some of these results are doubtful; see the notes after them.", "values": {"host_band_gap_eV": 2.26, "stable_charges": null, "transition_levels": [{"charges": "0/-1", "above_valence_band_eV": null, "below_conduction_band_eV": null}, {"charges": "-1/-2", "above_valence_band_eV": 2.24, "below_conduction_band_eV": 0.02}], "formation_energy_with_fermi_level_at_valence_band_top_eV": {"0": null, "-1": 3.18, "-2": 5.42}, "formation_energy_with_fermi_level_in_mid_gap_eV": 2.05, "growth_for_these_energies": {"favours_the_defect": "most", "chemical_potentials_from_elements_at_0_K_eV": {"Yb": -5.35, "Ge": -1.12}, "in_equilibrium_with": ["elemental S", "solid Yb₆Ge₃S₁₄ (structure by analogy)"]}, "unpaired_electrons": {"0": null, "-1": 1, "-2": 0}}, "structure": {"origin_choice": 2, "cell": {"a": 3.476, "c": 11.006}, "sites": [["Ge", "2a", 0.75, 0.25, 0.75], ["S", "4d", 0.25, 0.25, 0.1221]], "relaxed_in": "r²SCAN+rVV10", "starting_structure": "a calculated one from the Materials Project"}, "ground_state": {"method": "r²SCAN+rVV10", "program": "our DFT code", "energy_above_hull_meV_per_atom": 26, "magnetic_order": "none"}, "notes_on_the_results": {"notes": ["Aligned by the mean electrostatic potential, HSE06's valence-band top lies 0.46 eV below r²SCAN+rVV10's, and its conduction-band bottom 0.25 eV above r²SCAN+rVV10's, whose gap is 1.56 eV with the supercell's settings. Unless it is said below, a deep level stays put while those edges move, so its depth changes by that edge's shift.", "At a charge of −2, it has 6 S at 2.59 to 3.08 Å and 1 Ge at 3.07 Å, where Ge had 4 S at 2.24 Å, and lies 0.8 Å off the site. At a charge of −1, with one unpaired electron and 67% of the atoms' spin on one Yb, it has 6 S at 2.56 to 3.09 Å and 1 Ge at 3.11 Å, where Ge had 4 S at 2.24 Å, and lies 0.8 Å off the site. At a charge of 0, with two unpaired electrons and 40% of the atoms' spin on one Yb, it has 6 S at 2.55 to 3.03 Å and 1 Ge at 3.09 Å, where Ge had 4 S at 2.24 Å, and lies 1.0 Å off the site.", "Where a closed shell's last filled and first empty orbitals lay close in energy and were at least partly localised, our DFT code relaxed it in r²SCAN+rVV10 both without spin and as a triplet. For the charge of −2, where they lay 0.14 eV apart, the triplet lies 0.71 eV higher than the closed shell once the spread carriers have moved with the band edges (0.46 eV higher before). No state with opposed spins and no net moment was sought.", "Where Yb has a partly filled d or f shell, its levels are less sure, since r²SCAN misplaces such a shell. Spin–orbit coupling is left out, though it is strong in the f shell of Yb. No run was made at a positive charge, since the search stops where PBEsol shows no level of the defect's own for more holes, so such a state isn't ruled out. That near the conduction-band bottom, and at so high a charge, (−1/−2) may not lie in the gap at all, given the error of the correction for the cell's size.", "This method gives each carrier all of its band edge's move from r²SCAN to HSE06, or none of it, though a carrier may really take a part. Carriers that several atoms near the defect share are given none, which may leave the calculated state too low at a charge of 0. So the energy at a charge of 0 turns on that, and isn't settled. That leaves the list of stable charges and the level (0/−1) unsettled.", "The supercell's shape and volume were held, and the strain around this Yb reaches its images, so the formation energies may be too high or too low.", "The level (−1/−2) lies inside r²SCAN's own conduction band, and would leave the gap if it moved with that edge to HSE06's. Each charge's spin was chosen at a k-point that splits degenerate levels, and in PBEsol unless another came close there or a triplet was run as above, so a higher one may be the true one. Only the nearest neighbours are listed, so longer bonds may be left out.", "With two or more holes, this defect may have a lower structure than the search found, since the atoms around it can then bond or move in more ways than were tried. So the values that this is likeliest to change aren't given, and the others are for the structures that were found.", "The remaining notes are on the crystal's structure and ground state.", "The crystal lies 26 meV per atom above another structure of this formula, a measured one (COD 1528803) in space group I-42d, whose strongest bonds, judged by their lengths, form a three-dimensional network."]}, "run_times": {"this_property": ["Our DFT code, r²SCAN single point, 2 runs (6 atoms): 6 s (64 k-points) and 7 s (288 k-points) on 4 vCPUs (AMD EPYC).", "Our DFT code, r²SCAN single point with band energies, 2 runs (6 atoms, 64 k-points): 7 s (bands at 21 k-points) and 8 s (bands at 67 k-points) on 4 vCPUs (AMD EPYC).", "Our DFT code, HSE06 single point with band energies (6 atoms, 98 k-points, bands at 4 k-points): 30 s on 16 vCPUs (AMD EPYC).", "Our DFT code, r²SCAN single point with band energies (6 atoms, 144 k-points, bands at 4 k-points): 6 s on 4 vCPUs (AMD EPYC).", "Our DFT code, r²SCAN DFPT Γ-point phonons, permittivity and Born charges with their ground state (6 atoms, 128 k-points, 432-point k-mesh for the density and further k-points of its own for the field's response): 29 s on 16 vCPUs (AMD EPYC).", "pydefect, finite-size charge corrections, 11 runs: 2 to 3 s each on 4 vCPUs, summing to 29 s.", "Our DFT code, r²SCAN+rVV10 relaxation of a supercell's atoms, to compare its spins, 2 runs (48 atoms, 1 k-point): 89 s (3 steps) and 4.3 min (spin-polarised, 5 steps) on 4 vCPUs (Intel Xeon).", "Its runs, timed or not, include those on the perfect crystal, and any on an element, but not those behind its hull of competing phases."]}}